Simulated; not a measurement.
{"formula": "PdAl7", "space_group": "Cmcm", "property": "orbital make-up of the electronic states", "method": {"name": "r²SCAN, with Löwdin's projections of the states", "program": "our DFT code", "known_error": "In our tests on 61 crystals, our DFT code and VASP agreed within 0.05 eV on a centre and 1 point on a share nine times in ten, but another choice of orbitals often changes a share by 10 to 60% of itself, and typically moves a centre by 0.1 eV, or by 0.3 for an early metal's d and 0.7 for a metal's p."}, "notes": ["Our DFT code projects the states on free atoms' orbitals, made orthogonal by Löwdin's method, and our own script averages over energy, so counts and shares are approximate.", "A shell's centre is the mean energy of the middle 80% of its filled states, over all its element's atoms, and its marks are the means around their 10% and 90% points. Its count includes its share of the bonds, so a formally empty shell has one too.", "Energies are from the Fermi level, and states are counted down to −12 eV, or −17 for Al 3p. A shell may have gaps between its marks, so its centre is a mean and needn't be a level. Weight in a distant band can pull a mark far out, and the centre too.", "Densities of states are of both spins, and are converged to about 5%, except beside narrow peaks and in dips. Those at the Fermi level are averaged over about 0.1 eV, so beside a steep edge they take in its tail.", "The rest of the states lies in shells that aren't named, such as most elements' outer s, or in no orbital, as between the atoms. Most metals' empty p shells aren't projected on, so their neighbours' counts and shares take in part of that weight."], "values": {"filled_shells": {"Pd 4d": {"electrons_per_atom": 9.3, "centre_eV": -4.55, "lower_mark_eV": -6.1, "upper_mark_eV": -2.6}, "Al 3p": {"electrons_per_atom": 2.1, "centre_eV": -4.62, "lower_mark_eV": -9.0, "upper_mark_eV": -0.9}}, "states_at_the_fermi_level_per_eV_per_atom": 0.33, "mean_states_per_eV_per_atom_in_ranges_from_the_fermi_level": {"−1.5 to 0 eV": 0.35, "−0.3 to 0 eV": 0.34, "0 to 0.3 eV": 0.36, "0 to 1.5 eV": 0.39}, "shares_at_the_fermi_level_percent": {"Al 3p": 58, "Pd 4d": 7, "the rest": 35}, "states_at_the_fermi_level_per_eV_per_atom_of_its_element": {"Pd 4d": 0.19, "Al 3p": 0.22}}, "structure": {"cell": {"a": 2.885, "b": 10.246, "c": 16.927}, "sites": [["Pd", "4c", 0, 0.1485, 0.25], ["Al", "4c", 0, 0.423, 0.25], ["Al", "8f", 0, 0.0234, 0.1139], ["Al", "8f", 0, 0.2394, 0.6401], ["Al", "8f", 0, 0.3643, 0.0099]], "relaxed_in": "r²SCAN", "starting_structure": "a calculated one from the Open Quantum Materials Database"}, "ground_state": {"method": "r²SCAN", "program": "our DFT code", "energy_above_hull_meV_per_atom": 80, "magnetic_order": "none"}, "notes_on_the_results": {"notes": ["Within 1.5 eV of the Fermi level the density of states, per eV and atom and averaged over about 0.1 eV, is highest (0.43) at +0.75 eV. Within 1.5 eV of the Fermi level it is lowest (0.30) at the lower end of that range."]}, "run_times": {"this_property": ["Our DFT code, r²SCAN single point with density of states (16 atoms, 507 k-points, 2,304-point k-mesh for the density of states): 42 s on 16 vCPUs (AMD EPYC)."]}}